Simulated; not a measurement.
{"series": "Permittivity and gap: anatase TiO₂ with 1 Sc for Ti and 1 M for Ti in 16 formula units, in the lowest arrangement found, stress-free", "what_changes": "M", "about": "These values are gathered from the members' own records, and the series may have further members that aren't given here. A pair of members is compared in the methods that have both. The methods disagree on it if two put it in opposite orders, each by more than any stated margin, and it's otherwise too close to tell if one is within that margin. Signs are counted likewise. A percentage is null where the mean size is within the margin. Agreement between methods doesn't show that they're right.", "quantities": [{"quantity": "1000 over the mean static permittivity", "methods_and_checks": ["DFT in VASP at 0 K, in small ordered cells, from structures that the learned potential PET-MAD proposed. Each functional has its own relaxations. A ferroelectric cell's permittivity is that of one frozen domain. So a dopant or strain that makes it more polar can lower it here, and yet raise it at room temperature, by bringing the Curie point nearer. No such permittivity has a check against measurements. Of the checks against measurements that bear on such cells, r²SCAN+rVV10 passed 1 and missed 3, as the members' records say. It missed the check of changes with doping and alloying. A doped cell is one arrangement in one shape of cell, either of which can decide the sign of a change."], "agreement": {"margin": 0.4, "all methods": {"on_each_pair's_order": {"agree": 5, "disagree": 1}}, "PBEsol against r²SCAN+rVV10": {"on_each_pair's_order": {"agree": 6, "disagree": 0}, "mean_difference": -2.78, "mean_absolute_difference_as_percent_of_the_mean_size": 13.9}}}, {"quantity": "the permittivity between fields of ±1 MV/cm along the most polarisable axis", "methods_and_checks": ["DFT in VASP at 0 K, in small ordered cells, from structures that the learned potential PET-MAD proposed. Each functional has its own relaxations. Of the checks against measurements that bear on such cells, r²SCAN+rVV10 passed none and missed 1, as the members' records say. A doped cell is one arrangement in one shape of cell, either of which can decide the sign of a change."], "agreement": {"margin": 1.9, "all methods": {"on_each_pair's_order": {"agree": 3, "disagree": 1, "too_close_to_tell": 2}}, "PBEsol against r²SCAN+rVV10": {"on_each_pair's_order": {"agree": 5, "disagree": 0, "too_close_to_tell": 1}, "mean_difference": 6.82, "mean_absolute_difference_as_percent_of_the_mean_size": 11.1}}}, {"quantity": "the gap, in eV", "methods_and_checks": ["DFT in VASP at 0 K, in small ordered cells, from structures that the learned potential PET-MAD proposed. Each functional has its own relaxations, but for the hybrids and any G₀W₀, which are on the r²SCAN+rVV10 structures. Of the checks against measurements that bear on such cells, HSE06 passed 1 and missed none, as the members' records say. A doped cell is one arrangement in one shape of cell, either of which can decide the sign of a change."], "agreement": {"margin": 0.02, "all methods": {"on_each_pair's_order": {"agree": 4, "disagree": 1, "too_close_to_tell": 1}}, "PBEsol against r²SCAN+rVV10": {"on_each_pair's_order": {"agree": 6, "disagree": 0}, "mean_difference": -0.367, "mean_absolute_difference_as_percent_of_the_mean_size": 14.7}, "HSE06 against r²SCAN+rVV10": {"on_each_pair's_order": {"agree": 6, "disagree": 0}, "mean_difference": 1.15, "mean_absolute_difference_as_percent_of_the_mean_size": 45.8}, "dielectric-dependent hybrid against r²SCAN+rVV10": {"on_each_pair's_order": {"agree": 5, "disagree": 0, "too_close_to_tell": 1}, "mean_difference": 1.05, "mean_absolute_difference_as_percent_of_the_mean_size": 41.7}}}]}